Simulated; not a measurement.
{"formula": "Ba3CaPdO6", "space_group": "R-3c", "property": "electric field gradients and quadrupole couplings", "method": {"name": "r²SCAN", "program": "dft", "known_error": "In our tests on 74 crystals, 83 quadrupole couplings of various elements lay typically 10% from the measured ones, and within 25% four times in five, though small ones can be far off."}, "notes": ["The gradients are for atoms at rest. Vzz is the tensor's principal value of largest size. A coupling is the size of eQVzz/h, for the isotope's tabulated quadrupole moment Q (Stone, IAEA, INDC(NDS)-0833, 2021).", "The remaining notes are on the crystal's structure and ground state.", "In our tests on compounds of Rh, Ir, Pd, Pt or Au with oxygen or a halogen, the gap in r²SCAN was typically 30 to 50% narrower than HSE06's, which may itself be too wide."], "caution": "Some of these results are doubtful; see the notes after them.", "values": {"sites": {"Ba": {"Vzz_1e21_V_per_m2": -12.3, "asymmetry": 0.94, "isotope": "137Ba", "quadrupole_coupling_size_MHz": 70.4, "highest_NQR_line_MHz": 40.0}, "Ca": {"Vzz_1e21_V_per_m2": -5.83, "asymmetry": 0.0, "isotope": "43Ca", "quadrupole_coupling_size_MHz": 5.75, "highest_NQR_line_MHz": 1.23}, "Pd": {"Vzz_1e21_V_per_m2": null}, "O": {"Vzz_1e21_V_per_m2": 12.3, "asymmetry": 0.06, "Vzz_axis": "towards a neighbouring Pd", "isotope": "17O", "quadrupole_coupling_size_MHz": 7.64, "highest_NQR_line_MHz": 2.29}}}, "structure": {"cell": {"a": 10.237, "c": 11.727}, "sites": [["Ba", "18e", 0.3635, 0, 0.25], ["Ca", "6a", 0, 0, 0.25], ["Pd", "6b", 0, 0, 0], ["O", "36f", 0.0181, 0.1684, 0.3935]], "relaxed_in": "r²SCAN", "starting_structure": "a guess, made by putting other elements into another crystal's structure, and relaxing or resizing it with learned potentials"}, "ground_state": {"method": "r²SCAN", "program": "dft", "energy_above_hull_meV_per_atom": 0, "magnetic_order": "none"}, "notes_on_the_results": {"notes": ["In 10²¹ V/m², Vzz comes out as +0.7 (asymmetry 0.00) at Pd. That isn't given as a value, since it's what is left of large parts that cancel, on which our codes have disagreed.", "Among the atoms of O, Vzz lies along 6 different directions.", "By Löwdin's projections, O's p orbital along the axis of Vzz holds 1.45 electrons, and the two across it 1.75 each on average. These counts move charge from anions to cations, so they compare only between sites with like neighbours, and to about 0.03 electron. In our tests such counts followed large changes of a gradient, but not always those of about 10%.", "Where the asymmetry is near 1, Vzz's sign and axis say little."]}, "run_times": {"this_property": ["r²SCAN single point with electric field gradients (22 atoms, 112 k-points): 15 s on 4 vCPUs (AMD EPYC).", "r²SCAN single point (22 atoms, 112 k-points): 27 s on 4 vCPUs (AMD EPYC).", "Together these used 2.8 vCPU-minutes."]}}